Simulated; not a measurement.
{"series": "A metal's adatom takes a ligand from the terrace and desorbs (the element that it takes: Cl; the atoms of that element that it already has: 1; its other ligands, which are O atoms: 0; the atoms of that element on the cell's terrace: 4)", "what_changes": "the metal and its face", "about": "These values are gathered from the members' own records, and the series may have further members that aren't given here. A pair of members is compared in the methods that have both. The methods disagree on it if two put it in opposite orders, each by more than any stated margin, and it's otherwise too close to tell if one is within that margin. Signs are counted likewise. A percentage is null where the mean size is within the margin. Agreement between methods doesn't show that they're right.", "quantities": [{"quantity": "the barrier to the ligand's uptake, from the lowest earlier minimum, in eV", "methods_and_checks": [{"for": ["Ag on Ag(111)", "Al on Al(111)", "Al on NiAl(110)", "Al on RuAl(110)", "Au on Au(111)", "Cu on Cu(100)", "Cu on Cu(111)", "Mo on Mo(110)", "Nb on Nb(110)", "Ni on NiAl(110)", "Pt on Pt(111)", "Re on Re(0001)", "Ru on Ru(0001)", "Ru on RuAl(110)", "Ta on Ta(110)", "W on W(110)"], "about": "Plane-wave PAW DFT on slabs in the DFT code, with no zero-point terms. A learned potential proposed the structures, r²SCAN+rVV10 converged them, and any other method is a single point on those. This sort of step hasn't been checked against measurements. In a related check of 14 measured bonds of H, O, Cl and I atoms to metals, r²SCAN+rVV10 overbound by a mean 12% (28% in the four with a halogen), where RPBE erred by 5%. RPBE has no dispersion term, so can put a state that dispersion binds, as it does a large adsorbed molecule, far too high. The methods' agreement is therefore also counted without it. Each member's path starts from just one arrangement. So a difference of several tenths of an eV, or as much as a barrier itself, may only reflect the side from which the ligand comes, or a missed path."}, {"for": ["Co on Co(0001)", "Ni on Ni(111)", "Pd on Pd(111)", "Rh on Rh(111)", "Ru on Ru(10-10)", "Ti on Ti(0001)"], "about": "Plane-wave PAW DFT on slabs in the DFT code, with no zero-point terms. A learned potential proposed the structures, r²SCAN+rVV10 converged them, and any other method is a single point on those. This sort of step hasn't been checked against measurements. In a related check of 14 measured bonds of H, O, Cl and I atoms to metals, r²SCAN+rVV10 overbound by a mean 12% (28% in the four with a halogen), where RPBE erred by 5%. The methods' agreement is therefore also counted without them. Each member's path starts from just one arrangement. So a difference of several tenths of an eV, or as much as a barrier itself, may only reflect the side from which the ligand comes, or a missed path."}], "members": [{"member": "Ag on Ag(111)", "note": "Its own record lists a doubt. Its path ends 0.32 eV above the lowest adsorbed product found. ", "r²SCAN+rVV10": 0.08, "rev-vdW-DF2": 0.08, "RPBE": 0.09}, {"member": "Al on Al(111)", "note": "Another ligand's bond also changes on the way, so the path isn't that of this uptake alone."}, {"member": "Al on NiAl(110)", "note": "Its own record lists a doubt. The barrier counts from before a move of 3.1 Å to the path's start, whose own saddle wasn't located. ", "RPBE": 0.24}, {"member": "Al on RuAl(110)", "note": "Its own record lists a doubt. It counts from a form of the surface 0.12 eV below the prepared one.", "r²SCAN+rVV10": 0.35, "rev-vdW-DF2": 0.28, "RPBE": 0.19}, {"member": "Au on Au(111)", "note": "Its own record lists a doubt. Its saddle is very loose, or another motion's. At the barrier's saddle another adsorbed Cl moves most. The new bond forms over another saddle than the barrier's, which r²SCAN+rVV10 puts at +0.08 eV from the surface before the step.", "r²SCAN+rVV10": 0.12, "rev-vdW-DF2": 0.13, "RPBE": 0.33}, {"member": "Co on Co(0001)", "note": "Its own record lists a doubt. The barrier's saddle is that of the approach across the terrace, with the new bond's atoms still 3.2 Å apart. Its path ends 0.21 eV above the lowest adsorbed product found.", "r²SCAN+rVV10": 0.26, "rev-vdW-DF2": 0.19}, {"member": "Cu on Cu(100)", "note": "Its own record lists a doubt. The barrier's saddle is that of the approach across the terrace, with the new bond's atoms still 4.2 Å apart. The new bond forms over another saddle than the barrier's, which r²SCAN+rVV10 puts at +0.19 eV from the surface before the step.", "r²SCAN+rVV10": 0.36, "rev-vdW-DF2": 0.31, "RPBE": 0.29}, {"member": "Cu on Cu(111)", "note": "Its own record lists a doubt.", "rev-vdW-DF2": 0.12, "RPBE": 0.13}, {"member": "Mo on Mo(110)", "note": "Its own record lists a doubt. Its path ends 0.37 eV above the lowest adsorbed product found.", "r²SCAN+rVV10": 0.29, "rev-vdW-DF2": 0.26, "RPBE": 0.3}, {"member": "Nb on Nb(110)", "note": "Its own record lists a doubt. One of its adsorbed product's ligands still sits in a hollow of the terrace. The barrier's saddle is that of the approach across the terrace, with the new bond's atoms still 3.8 Å apart. Its path ends 0.27 eV above the lowest adsorbed product found.", "r²SCAN+rVV10": 0.48, "rev-vdW-DF2": 0.42, "RPBE": 0.38}, {"member": "Ni on Ni(111)", "note": "Its own record lists a doubt. Its saddle is very loose, or another motion's. The barrier's saddle is that of the approach across the terrace, with the new bond's atoms still 3.5 Å apart. Its path ends 0.30 eV above the lowest adsorbed product found.", "rev-vdW-DF2": 0.16, "RPBE": 0.16}, {"member": "Ni on NiAl(110)", "note": "Its own record lists a doubt. It counts from a form of the surface 0.18 eV below the prepared one. Its path ends 0.52 eV above the lowest adsorbed product found. ", "rev-vdW-DF2": 0.44, "RPBE": 0.5}, {"member": "Pd on Pd(111)", "note": "Its own record lists a doubt. The barrier's saddle is that of the approach across the terrace, with the new bond's atoms still 3.8 Å apart. Its path ends 0.23 eV above the lowest adsorbed product found.", "r²SCAN+rVV10": 0.05, "rev-vdW-DF2": 0.04, "RPBE": 0.01}, {"member": "Pt on Pt(111)", "note": "Its own record lists a doubt. It counts from a form of the surface 0.14 eV below the prepared one. The barrier's saddle is that of the approach across the terrace, with the new bond's atoms still 4.0 Å apart. Its path ends 0.37 eV above the lowest adsorbed product found.", "rev-vdW-DF2": 0.1, "RPBE": 0.1}, {"member": "Re on Re(0001)", "note": "Its own record lists a doubt. The barrier counts from before a move of 2.4 Å to the path's start, whose own saddle wasn't located. ", "r²SCAN+rVV10": 0.66, "rev-vdW-DF2": 0.59, "RPBE": 0.57}, {"member": "Rh on Rh(111)", "note": "Its own record lists a doubt. The barrier counts from before a move of 2.2 Å to the path's start, whose own saddle wasn't located. Its path ends 0.26 eV above the lowest adsorbed product found.", "r²SCAN+rVV10": 0.05, "rev-vdW-DF2": 0.07, "RPBE": 0.06}, {"member": "Ru on Ru(0001)", "note": "Its own record lists a doubt. The barrier counts from before a move of 2.6 Å to the path's start, whose own saddle wasn't located. Its path ends 0.70 eV above the lowest adsorbed product found. ", "r²SCAN+rVV10": 0.51, "rev-vdW-DF2": 0.48}, {"member": "Ru on Ru(10-10)", "note": "No saddle was found, and the barrier is unknown."}, {"member": "Ru on RuAl(110)", "note": "Its own record lists a doubt. Its path ends 0.46 eV above the lowest adsorbed product found.", "r²SCAN+rVV10": 0.74, "rev-vdW-DF2": 0.81, "RPBE": 0.66}, {"member": "Ta on Ta(110)", "note": "Its own record lists a doubt. Its saddle is very loose, or another motion's. It counts from a form of the surface 0.15 eV below the prepared one. At the barrier's saddle another adsorbed Cl moves most. The new bond forms over another saddle than the barrier's, which r²SCAN+rVV10 puts at +0.52 eV from the surface before the step.", "r²SCAN+rVV10": 0.61, "rev-vdW-DF2": 0.49, "RPBE": 0.2}, {"member": "Ti on Ti(0001)", "note": "Its own record lists a doubt. It counts from a form of the surface 0.17 eV below the prepared one.", "r²SCAN+rVV10": 0.15, "rev-vdW-DF2": 0.09}, {"member": "W on W(110)", "note": "Its own record lists a doubt. ", "r²SCAN+rVV10": 0.74, "rev-vdW-DF2": 0.61, "RPBE": 0.87}]}, {"quantity": "the reaction energy of the ligand's uptake, to the lowest adsorbed product found, in eV", "methods_and_checks": [{"for": ["Ag on Ag(111)", "Al on Al(111)", "Al on NiAl(110)", "Al on RuAl(110)", "Au on Au(111)", "Cu on Cu(100)", "Cu on Cu(111)", "Mo on Mo(110)", "Nb on Nb(110)", "Ni on NiAl(110)", "Pt on Pt(111)", "Re on Re(0001)", "Ru on Ru(0001)", "Ru on RuAl(110)", "Ta on Ta(110)", "W on W(110)"], "about": "Plane-wave PAW DFT on slabs in the DFT code, with no zero-point terms. A learned potential proposed the structures, r²SCAN+rVV10 converged them, and any other method is a single point on those. This sort of step hasn't been checked against measurements. In a related check of 14 measured bonds of H, O, Cl and I atoms to metals, r²SCAN+rVV10 overbound by a mean 12% (28% in the four with a halogen), where RPBE erred by 5%. RPBE has no dispersion term, so can put a state that dispersion binds, as it does a large adsorbed molecule, far too high. The methods' agreement is therefore also counted without it."}, {"for": ["Co on Co(0001)", "Ni on Ni(111)", "Pd on Pd(111)", "Rh on Rh(111)", "Ru on Ru(10-10)", "Ti on Ti(0001)"], "about": "Plane-wave PAW DFT on slabs in the DFT code, with no zero-point terms. A learned potential proposed the structures, r²SCAN+rVV10 converged them, and any other method is a single point on those. This sort of step hasn't been checked against measurements. In a related check of 14 measured bonds of H, O, Cl and I atoms to metals, r²SCAN+rVV10 overbound by a mean 12% (28% in the four with a halogen), where RPBE erred by 5%. The methods' agreement is therefore also counted without them."}], "members": [{"member": "Ag on Ag(111)", "note": "Its own record lists a doubt.", "r²SCAN+rVV10": -0.26, "rev-vdW-DF2": -0.27}, {"member": "Al on Al(111)", "note": "Its own record lists a doubt.", "r²SCAN+rVV10": -0.5, "rev-vdW-DF2": -0.43, "RPBE": -0.46}, {"member": "Al on NiAl(110)", "note": "Its own record lists a doubt.", "r²SCAN+rVV10": -0.28, "rev-vdW-DF2": -0.3}, {"member": "Al on RuAl(110)", "note": "Its own record lists a doubt. It counts from a form of the surface 0.12 eV below the prepared one.", "r²SCAN+rVV10": 0.27, "RPBE": 0.1}, {"member": "Au on Au(111)", "note": "Its own record lists a doubt.", "r²SCAN+rVV10": -0.6, "rev-vdW-DF2": -0.59}, {"member": "Co on Co(0001)", "note": "Its own record lists a doubt.", "r²SCAN+rVV10": -0.18, "rev-vdW-DF2": -0.25, "RPBE": -0.05}, {"member": "Cu on Cu(100)", "note": "Its own record lists a doubt.", "r²SCAN+rVV10": 0.01, "rev-vdW-DF2": -0.05}, {"member": "Cu on Cu(111)", "note": "Its own record lists a doubt.", "rev-vdW-DF2": -0.36, "RPBE": -0.48}, {"member": "Mo on Mo(110)", "note": "Its own record lists a doubt.", "r²SCAN+rVV10": -0.16, "RPBE": -0.31}, {"member": "Nb on Nb(110)", "note": "Its own record lists a doubt. One of its adsorbed product's ligands still sits in a hollow of the terrace.", "r²SCAN+rVV10": 0.01, "rev-vdW-DF2": -0.03, "RPBE": -0.03}, {"member": "Ni on Ni(111)", "note": "Its own record lists a doubt.", "r²SCAN+rVV10": -0.4, "RPBE": -0.5}, {"member": "Ni on NiAl(110)", "note": "Its own record lists a doubt. It counts from a form of the surface 0.18 eV below the prepared one.", "r²SCAN+rVV10": -0.31, "RPBE": -0.17}, {"member": "Pd on Pd(111)", "note": "Its own record lists a doubt.", "r²SCAN+rVV10": -0.68, "rev-vdW-DF2": -0.54, "RPBE": -0.57}, {"member": "Pt on Pt(111)", "note": "Its own record lists a doubt. It counts from a form of the surface 0.14 eV below the prepared one.", "r²SCAN+rVV10": -0.39, "rev-vdW-DF2": -0.34, "RPBE": -0.12}, {"member": "Re on Re(0001)", "note": "Its own record lists a doubt.", "r²SCAN+rVV10": -0.02, "rev-vdW-DF2": -0.08, "RPBE": 0.03}, {"member": "Rh on Rh(111)", "note": "Its own record lists a doubt.", "r²SCAN+rVV10": -0.52, "RPBE": -0.54}, {"member": "Ru on Ru(0001)", "note": "Its own record lists a doubt.", "r²SCAN+rVV10": -0.2, "rev-vdW-DF2": -0.15, "RPBE": 0.04}, {"member": "Ru on Ru(10-10)", "note": "Its own record lists a doubt.", "r²SCAN+rVV10": -0.37, "rev-vdW-DF2": -0.18, "RPBE": 0.0}, {"member": "Ru on RuAl(110)", "note": "Its own record lists a doubt.", "r²SCAN+rVV10": 0.28, "rev-vdW-DF2": 0.48, "RPBE": 0.39}, {"member": "Ta on Ta(110)", "note": "Its own record lists a doubt. It counts from a form of the surface 0.15 eV below the prepared one.", "r²SCAN+rVV10": 0.07, "rev-vdW-DF2": -0.08}, {"member": "Ti on Ti(0001)", "note": "Its own record lists a doubt. It counts from a form of the surface 0.17 eV below the prepared one.", "r²SCAN+rVV10": 0.04}, {"member": "W on W(110)", "note": "Its own record lists a doubt.", "r²SCAN+rVV10": 0.01, "rev-vdW-DF2": -0.08, "RPBE": 0.05}]}, {"quantity": "the desorption energy of the lowest adsorbed product found, in eV", "methods_and_checks": [{"for": ["Ag on Ag(111)", "Al on Al(111)", "Al on NiAl(110)", "Al on RuAl(110)", "Au on Au(111)", "Cu on Cu(100)", "Cu on Cu(111)", "Mo on Mo(110)", "Nb on Nb(110)", "Ni on NiAl(110)", "Pt on Pt(111)", "Re on Re(0001)", "Ru on Ru(0001)", "Ru on RuAl(110)", "Ta on Ta(110)", "W on W(110)"], "about": "Plane-wave PAW DFT on slabs in the DFT code, with no zero-point terms. A learned potential proposed the structures, r²SCAN+rVV10 converged them, and any other method is a single point on those. This sort of step hasn't been checked against measurements. In a related check of 14 measured bonds of H, O, Cl and I atoms to metals, r²SCAN+rVV10 overbound by a mean 12% (28% in the four with a halogen), where RPBE erred by 5%. RPBE has no dispersion term, so can put a state that dispersion binds, as it does a large adsorbed molecule, far too high. The methods' agreement is therefore also counted without it."}, {"for": ["Co on Co(0001)", "Ni on Ni(111)", "Pd on Pd(111)", "Rh on Rh(111)", "Ru on Ru(10-10)", "Ti on Ti(0001)"], "about": "Plane-wave PAW DFT on slabs in the DFT code, with no zero-point terms. A learned potential proposed the structures, r²SCAN+rVV10 converged them, and any other method is a single point on those. This sort of step hasn't been checked against measurements. In a related check of 14 measured bonds of H, O, Cl and I atoms to metals, r²SCAN+rVV10 overbound by a mean 12% (28% in the four with a halogen), where RPBE erred by 5%. The methods' agreement is therefore also counted without them."}], "members": [{"member": "Ag on Ag(111)", "note": "Its own record lists a doubt.", "r²SCAN+rVV10": 3.99, "rev-vdW-DF2": 3.26, "RPBE": 1.96}, {"member": "Al on Al(111)", "note": "Its own record lists a doubt.", "r²SCAN+rVV10": 2.19, "rev-vdW-DF2": 2.13, "RPBE": 1.44}, {"member": "Al on NiAl(110)", "note": "Its own record lists a doubt.", "r²SCAN+rVV10": 3.38, "rev-vdW-DF2": 3.1, "RPBE": 2.33}, {"member": "Al on RuAl(110)", "note": "Its own record lists a doubt.", "r²SCAN+rVV10": 3.82, "rev-vdW-DF2": 3.51, "RPBE": 2.65}, {"member": "Au on Au(111)", "note": "Its own record lists a doubt.", "r²SCAN+rVV10": 2.93, "rev-vdW-DF2": 2.47, "RPBE": 1.14}, {"member": "Co on Co(0001)", "note": "Its own record lists a doubt.", "r²SCAN+rVV10": 3.01, "rev-vdW-DF2": 3.23, "RPBE": 1.73}, {"member": "Cu on Cu(100)", "note": "Its own record lists a doubt.", "r²SCAN+rVV10": 3.81, "rev-vdW-DF2": 3.3, "RPBE": 2.1}, {"member": "Cu on Cu(111)", "note": "Its own record lists a doubt.", "r²SCAN+rVV10": 3.47, "rev-vdW-DF2": 3.01, "RPBE": 1.78}, {"member": "Mo on Mo(110)", "note": "Its own record lists a doubt.", "r²SCAN+rVV10": 5.78, "rev-vdW-DF2": 6.14, "RPBE": 4.53}, {"member": "Nb on Nb(110)", "note": "Its own record lists a doubt. One of its adsorbed product's ligands still sits in a hollow of the terrace.", "r²SCAN+rVV10": 5.35, "rev-vdW-DF2": 5.32, "RPBE": 3.69}, {"member": "Ni on Ni(111)", "note": "Its own record lists a doubt.", "r²SCAN+rVV10": 3.09, "rev-vdW-DF2": 3.01, "RPBE": 1.52}, {"member": "Ni on NiAl(110)", "note": "Its own record lists a doubt.", "r²SCAN+rVV10": 3.15, "rev-vdW-DF2": 3.3, "RPBE": 2.12}, {"member": "Pd on Pd(111)", "note": "Its own record lists a doubt.", "r²SCAN+rVV10": 4.21, "rev-vdW-DF2": 3.66, "RPBE": 2.17}, {"member": "Pt on Pt(111)", "note": "Its own record lists a doubt.", "r²SCAN+rVV10": 3.57, "rev-vdW-DF2": 3.25, "RPBE": 1.78}, {"member": "Re on Re(0001)", "note": "Its own record lists a doubt.", "r²SCAN+rVV10": 5.91, "rev-vdW-DF2": 6.25, "RPBE": 4.49}, {"member": "Rh on Rh(111)", "note": "Its own record lists a doubt.", "r²SCAN+rVV10": 4.46, "rev-vdW-DF2": 4.31, "RPBE": 2.64}, {"member": "Ru on Ru(0001)", "note": "Its own record lists a doubt.", "r²SCAN+rVV10": 5.02, "rev-vdW-DF2": 5.25, "RPBE": 3.39}, {"member": "Ru on Ru(10-10)", "note": "Its own record lists a doubt.", "r²SCAN+rVV10": 5.61, "rev-vdW-DF2": 5.76, "RPBE": 3.73}, {"member": "Ru on RuAl(110)", "note": "Its own record lists a doubt.", "r²SCAN+rVV10": 4.48, "rev-vdW-DF2": 4.61, "RPBE": 3.1}, {"member": "Ta on Ta(110)", "note": "Its own record lists a doubt.", "r²SCAN+rVV10": 5.65, "rev-vdW-DF2": 5.67, "RPBE": 4.4}, {"member": "Ti on Ti(0001)", "note": "Its own record lists a doubt.", "r²SCAN+rVV10": 4.7, "rev-vdW-DF2": 5.14, "RPBE": 3.64}, {"member": "W on W(110)", "note": "Its own record lists a doubt.", "r²SCAN+rVV10": 6.98, "rev-vdW-DF2": 7.07, "RPBE": 5.48}], "agreement": {"margin": 0.03, "all methods but RPBE": {"on_each_member's_sign": {"agree": 22, "disagree": 0}, "on_each_pair's_order": {"agree": 213, "disagree": 11, "too_close_to_tell": 7}}, "all methods": {"on_each_member's_sign": {"agree": 22, "disagree": 0}, "on_each_pair's_order": {"agree": 203, "disagree": 19, "too_close_to_tell": 9}}, "rev-vdW-DF2 against r²SCAN+rVV10": {"on_each_member's_sign": {"agree": 22, "disagree": 0}, "on_each_pair's_order": {"agree": 213, "disagree": 11, "too_close_to_tell": 7}, "mean_difference": -0.0823, "mean_absolute_difference_as_percent_of_the_mean_size": 6.4, "mean_absolute_difference_in_changes_between_members_as_percent_of_their_mean_size": 27.6}, "RPBE against r²SCAN+rVV10": {"on_each_member's_sign": {"agree": 22, "disagree": 0}, "on_each_pair's_order": {"agree": 211, "disagree": 15, "too_close_to_tell": 5}, "mean_difference": -1.49, "mean_absolute_difference_as_percent_of_the_mean_size": 34.6, "mean_absolute_difference_in_changes_between_members_as_percent_of_their_mean_size": 29.3}}}, {"quantity": "the reaction energy, to the product in the gas, in eV", "methods_and_checks": [{"for": ["Ag on Ag(111)", "Al on Al(111)", "Al on NiAl(110)", "Al on RuAl(110)", "Au on Au(111)", "Cu on Cu(100)", "Cu on Cu(111)", "Mo on Mo(110)", "Nb on Nb(110)", "Ni on NiAl(110)", "Pt on Pt(111)", "Re on Re(0001)", "Ru on Ru(0001)", "Ru on RuAl(110)", "Ta on Ta(110)", "W on W(110)"], "about": "Plane-wave PAW DFT on slabs in the DFT code, with no zero-point terms. A learned potential proposed the structures, r²SCAN+rVV10 converged them, and any other method is a single point on those. This sort of step hasn't been checked against measurements. In a related check of 14 measured bonds of H, O, Cl and I atoms to metals, r²SCAN+rVV10 overbound by a mean 12% (28% in the four with a halogen), where RPBE erred by 5%. RPBE has no dispersion term, so can put a state that dispersion binds, as it does a large adsorbed molecule, far too high. The methods' agreement is therefore also counted without it."}, {"for": ["Co on Co(0001)", "Ni on Ni(111)", "Pd on Pd(111)", "Rh on Rh(111)", "Ru on Ru(10-10)", "Ti on Ti(0001)"], "about": "Plane-wave PAW DFT on slabs in the DFT code, with no zero-point terms. A learned potential proposed the structures, r²SCAN+rVV10 converged them, and any other method is a single point on those. This sort of step hasn't been checked against measurements. In a related check of 14 measured bonds of H, O, Cl and I atoms to metals, r²SCAN+rVV10 overbound by a mean 12% (28% in the four with a halogen), where RPBE erred by 5%. The methods' agreement is therefore also counted without them."}], "members": [{"member": "Ag on Ag(111)", "note": "Its own record lists a doubt.", "r²SCAN+rVV10": 3.73, "rev-vdW-DF2": 2.99, "RPBE": 1.73}, {"member": "Al on Al(111)", "note": "Its own record lists a doubt.", "r²SCAN+rVV10": 1.69, "rev-vdW-DF2": 1.69, "RPBE": 0.99}, {"member": "Al on NiAl(110)", "note": "Its own record lists a doubt.", "r²SCAN+rVV10": 3.1, "rev-vdW-DF2": 2.8, "RPBE": 2.01}, {"member": "Al on RuAl(110)", "note": "Its own record lists a doubt. It counts from a form of the surface 0.12 eV below the prepared one.", "r²SCAN+rVV10": 4.09, "rev-vdW-DF2": 3.74, "RPBE": 2.75}, {"member": "Au on Au(111)", "note": "Its own record lists a doubt.", "r²SCAN+rVV10": 2.33, "rev-vdW-DF2": 1.88, "RPBE": 0.67}, {"member": "Co on Co(0001)", "note": "Its own record lists a doubt.", "r²SCAN+rVV10": 2.83, "rev-vdW-DF2": 2.99, "RPBE": 1.68}, {"member": "Cu on Cu(100)", "note": "Its own record lists a doubt.", "r²SCAN+rVV10": 3.82, "rev-vdW-DF2": 3.25, "RPBE": 1.96}, {"member": "Cu on Cu(111)", "note": "Its own record lists a doubt.", "r²SCAN+rVV10": 3.15, "rev-vdW-DF2": 2.65, "RPBE": 1.3}, {"member": "Mo on Mo(110)", "note": "Its own record lists a doubt.", "r²SCAN+rVV10": 5.62, "rev-vdW-DF2": 5.91, "RPBE": 4.21}, {"member": "Nb on Nb(110)", "note": "Its own record lists a doubt. One of its adsorbed product's ligands still sits in a hollow of the terrace.", "r²SCAN+rVV10": 5.36, "rev-vdW-DF2": 5.29, "RPBE": 3.65}, {"member": "Ni on Ni(111)", "note": "Its own record lists a doubt.", "r²SCAN+rVV10": 2.69, "rev-vdW-DF2": 2.55, "RPBE": 1.02}, {"member": "Ni on NiAl(110)", "note": "Its own record lists a doubt. It counts from a form of the surface 0.18 eV below the prepared one.", "r²SCAN+rVV10": 2.84, "rev-vdW-DF2": 3.16, "RPBE": 1.95}, {"member": "Pd on Pd(111)", "note": "Its own record lists a doubt.", "r²SCAN+rVV10": 3.52, "rev-vdW-DF2": 3.12, "RPBE": 1.61}, {"member": "Pt on Pt(111)", "note": "Its own record lists a doubt. It counts from a form of the surface 0.14 eV below the prepared one.", "r²SCAN+rVV10": 3.19, "rev-vdW-DF2": 2.92, "RPBE": 1.66}, {"member": "Re on Re(0001)", "note": "Its own record lists a doubt.", "r²SCAN+rVV10": 5.89, "rev-vdW-DF2": 6.17, "RPBE": 4.53}, {"member": "Rh on Rh(111)", "note": "Its own record lists a doubt.", "r²SCAN+rVV10": 3.94, "rev-vdW-DF2": 3.85, "RPBE": 2.1}, {"member": "Ru on Ru(0001)", "note": "Its own record lists a doubt.", "r²SCAN+rVV10": 4.82, "rev-vdW-DF2": 5.1, "RPBE": 3.43}, {"member": "Ru on Ru(10-10)", "note": "Its own record lists a doubt.", "r²SCAN+rVV10": 5.24, "rev-vdW-DF2": 5.58, "RPBE": 3.73}, {"member": "Ru on RuAl(110)", "note": "Its own record lists a doubt.", "r²SCAN+rVV10": 4.76, "rev-vdW-DF2": 5.09, "RPBE": 3.49}, {"member": "Ta on Ta(110)", "note": "Its own record lists a doubt. It counts from a form of the surface 0.15 eV below the prepared one.", "r²SCAN+rVV10": 5.72, "rev-vdW-DF2": 5.59, "RPBE": 3.93}, {"member": "Ti on Ti(0001)", "note": "Its own record lists a doubt. It counts from a form of the surface 0.17 eV below the prepared one.", "r²SCAN+rVV10": 4.75, "rev-vdW-DF2": 4.93, "RPBE": 3.41}, {"member": "W on W(110)", "note": "Its own record lists a doubt.", "r²SCAN+rVV10": 6.99, "rev-vdW-DF2": 6.99, "RPBE": 5.53}], "agreement": {"margin": 0.03, "all methods but RPBE": {"on_each_member's_sign": {"agree": 22, "disagree": 0}, "on_each_pair's_order": {"agree": 213, "disagree": 13, "too_close_to_tell": 5}}, "all methods": {"on_each_member's_sign": {"agree": 22, "disagree": 0}, "on_each_pair's_order": {"agree": 203, "disagree": 21, "too_close_to_tell": 7}}, "rev-vdW-DF2 against r²SCAN+rVV10": {"on_each_member's_sign": {"agree": 22, "disagree": 0}, "on_each_pair's_order": {"agree": 213, "disagree": 13, "too_close_to_tell": 5}, "mean_difference": -0.0832, "mean_absolute_difference_as_percent_of_the_mean_size": 6.9, "mean_absolute_difference_in_changes_between_members_as_percent_of_their_mean_size": 24.6}, "RPBE against r²SCAN+rVV10": {"on_each_member's_sign": {"agree": 22, "disagree": 0}, "on_each_pair's_order": {"agree": 209, "disagree": 16, "too_close_to_tell": 6}, "mean_difference": -1.49, "mean_absolute_difference_as_percent_of_the_mean_size": 36.3, "mean_absolute_difference_in_changes_between_members_as_percent_of_their_mean_size": 24.8}}}]}